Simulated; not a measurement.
{"formula": "LaMnN3", "space_group": "P-1", "property": "refractive index and optical absorption", "method": {"name": "r²SCAN by independent particles, moved to HSE06's gap, without excitons, local fields, phonons or spin–orbit coupling", "program": "dft", "known_error": "We have no test on magnets, and in our tests on 54 other crystals with direct gaps over 1.2 eV, it missed the refractive index measured below the gap by 3% on average."}, "notes": ["In a magnet one shift for all transitions is crude, and those within an ion's own shell, which colour many such crystals, are missing. r²SCAN misplaces the f levels of La, so the transitions from or to them are unreliable.", "The onsets share the error of HSE06's gap. In our tests on 44 magnetic insulators of 3d metals, HSE06 missed the measured gap, mostly an edge of absorption, by 0.7 eV on average, and was usually too wide.", "Coordinates of k are in the reciprocal axes of the conventional cell.", "The remaining notes are on the crystal's structure and ground state.", "r²SCAN can choose the wrong magnetic order, or give one to a crystal that really has none."], "caution": "The crystal's structure or ground state is in some doubt; see the notes after the results.", "structure": {"cell": {"a": 4.108, "b": 5.544, "c": 6.421, "alpha": 72.47, "beta": 81, "gamma": 78.07}, "sites": [["La", "2i", 0.2635, 0.3275, 0.2523], ["Mn", "2i", 0.1232, 0.1096, 0.8181], ["N", "2i", 0.1499, 0.7474, 0.9539], ["N", "2i", 0.2044, 0.7685, 0.4028], ["N", "2i", 0.5043, 0.794, 0.3434]], "relaxed_in": "r²SCAN", "starting_structure": "a calculated one from the Alexandria database"}, "values": {"refractive_index_at_long_wavelengths": 3.23, "electronic_permittivity": 10.4, "refractive_index_at_589_nm": 3.92, "refractive_index_at_589_nm_by_polarisation": {"at 35° from c": 2.86, "at 53° from b": 3.37, "at 6° from a": 5.16}, "birefringence_at_long_wavelengths": 1.124, "birefringence_at_589_nm": 2.302, "abbe_number": null, "onset_of_direct_absorption_at_1_per_μm_eV": 1.6, "onset_above_band_gap_eV": 0.07, "onset_of_direct_absorption_at_10_per_μm_eV": 1.94, "direct_absorption_at_589_nm_per_μm": 11, "efficiency_of_an_ideal_solar_cell_0.5_μm_thick_by_direct_absorption_percent": 28.6}, "ground_state": {"method": "r²SCAN", "program": "dft", "energy_above_hull_meV_per_atom": 59, "magnetic_order": "antiferromagnetic"}, "notes_on_the_results": {"notes": ["Every transition is moved up by 0.74 eV, which makes the least direct gap 1.59 eV, as in HSE06. The band gap in HSE06 is 1.54 eV, and without phonons nothing is absorbed between the two.", "The transition across r²SCAN's least direct gap, at a point near k = (0.08, −0.35, 0.29), is weak: its Kane energy 2|p|²/m is 0.27 eV, as a mean over polarisations. The first transition at that point whose mean Kane energy is 1 eV or more lies 1.09 eV higher.", "Some polarisation reaches 1 per μm at 1.59 eV, and at 1.72 eV all of them do, a spread of 0.13 eV. The first polarisation lies at 33° from b and the last at 48° from b, 81° apart.", "Up to 9 eV, the mean ε₂, smoothed by 0.1 eV, has peaks of 13 at 2.6 eV, 12 at 3.7 eV and 6.0 at 6.4 eV.", "Light of 589 nm lies above the direct gap, so the index there is the real part of a complex one, which we haven't tested and which can change fast with the wavelength. The mean index doesn't rise from 656 nm to 486, where it is 4.07 and 3.94, so it has no Abbe number.", "Sunlight (AM1.5G) offers 27.7 mA/cm² above the band gap of 1.54 eV, of which a film 500 nm thick on a mirror, with no reflection at its front, absorbs 25.1 by direct transitions. With only the radiative loss of a perfect absorber with that gap, a film's efficiency would be 28.6%.", "The remaining notes are on the crystal's structure and ground state.", "The crystal's relaxation moved far from the starting structure.", "Without a U, the gap in r²SCAN of a compound with moments on an open d shell can be several times too narrow."]}, "run_times": {"this_property": ["HSE06 single point with band energies (10 atoms, 60 k-points, bands at 11 k-points, spin-polarised): 36 s on 16 vCPUs (AMD EPYC).", "r²SCAN single point with independent-particle optics (10 atoms, 315 k-points, 105 bands, k·p interpolation between the k-points, spin-polarised): 87 s on 16 vCPUs (AMD EPYC).", "r²SCAN single point with independent-particle optics (10 atoms, 315 k-points, 1 k-point for the optics, 48 empty bands, spin-polarised): 85 s on 16 vCPUs (AMD EPYC).", "Together these used 55 vCPU-minutes."]}}